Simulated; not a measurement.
{"formula": "Cs3Fe2Cl9", "space_group": "P6_3/mmc", "property": "Bader charges", "method": {"name": "r²SCAN+U+rVV10 (U = 2.5 eV on Fe), with Bader's analysis of the density", "program": "our DFT code", "known_error": "In our tests on over 100 crystals, our DFT code's and VASP's mean charges of an element differed by 0.01 e in the median, and by about 0.3 e at most, in perchlorates, where our DFT code's match a calculation with all the electrons."}, "notes": ["A Bader charge is not an oxidation state: in a salt it's usually smaller, and in an alloy it also counts how the atoms share the space.", "Our own script averages the atoms' charges, and gives any maximum of the density on a bond between two like atoms of a non-metal or metalloid to those atoms.", "The remaining notes are on the crystal's structure and ground state.", "In our tests on five chlorides and bromides, the gap in r²SCAN with a U was up to 1.5 eV too narrow.", "r²SCAN+U+rVV10 can choose the wrong magnetic order, or give one to a crystal that really has none."], "values": {"mean_charges_e": {"Cs": 0.88, "Fe": 1.67, "Cl": -0.66}, "mean_basin_volumes_Å3": {"Cs": 35.6, "Fe": 9.2, "Cl": 30.0}}, "structure": {"cell": {"a": 7.195, "c": 17.697}, "sites": [["Cs", "2b", 0, 0, 0.25], ["Cs", "4f", "1/3", "2/3", 0.0816], ["Fe", "4f", "1/3", "2/3", 0.6545], ["Cl", "6h", 0.5154, 0.0308, 0.25], ["Cl", "12k", 0.1746, 0.3492, 0.5891]], "relaxed_in": "r²SCAN+U+rVV10 (U = 2.5 eV on Fe)", "starting_structure": "a measured one from the Crystallography Open Database"}, "ground_state": {"method": "r²SCAN+U+rVV10", "program": "our DFT code", "energy_above_hull_meV_per_atom": 0, "magnetic_order": "antiferromagnetic"}, "run_times": {"this_property": ["Our DFT code, r²SCAN+U+rVV10 single point with Bader charges (56 atoms, 54 k-points, spin-polarised): 3.5 min on 16 vCPUs (AMD EPYC)."]}}